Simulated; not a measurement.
{"formula": "Be2(BO3)F", "space_group": "R-3c", "property": "orbital make-up of the electronic states", "method": {"name": "r²SCAN, with Löwdin's projections of the states", "program": "our DFT code", "known_error": "In our tests on 61 crystals, our DFT code and VASP agreed within 0.05 eV on a centre and 1 point on a share nine times in ten, but another choice of orbitals often changes a share by 10 to 60% of itself, and typically moves a centre by 0.1 eV, or by 0.3 for an early metal's d and 0.7 for a metal's p."}, "notes": ["Our DFT code projects the states on free atoms' orbitals, made orthogonal by Löwdin's method, and our own script averages over energy, so counts and shares are approximate.", "A shell's centre is the mean energy of the middle 80% of its filled states, over all its element's atoms, and its marks are the means around their 10% and 90% points. Its count includes its share of the bonds, so a formally empty shell has one too.", "What a shell has below the lowest energy that is counted, as in the 2s bands of N, O and F, is left out, so its count can be short.", "Energies are from the valence-band top, and states are counted down to −12 eV. A shell may have gaps between its marks, so its centre is a mean and needn't be a level. Weight in a distant band can pull a mark far out, and the centre too.", "The shares of the highest filled and the lowest empty state are means over any states that are degenerate with them. Those within 0.3 eV can differ, since a flatter band nearby can outweigh that state.", "The remaining notes are on the crystal's structure and ground state.", "The gap in r²SCAN is typically 20 to 30% too narrow, by our tests."], "caution": "Some of these results are doubtful; see the notes after them.", "values": {"filled_shells": {"B 2p": {"electrons_per_atom": 1.1, "centre_eV": -4.01, "lower_mark_eV": -5.8, "upper_mark_eV": -1.8}, "O 2p": {"electrons_per_atom": 5.0, "centre_eV": -2.7, "lower_mark_eV": -6.0, "upper_mark_eV": -0.4}, "F 2p": {"electrons_per_atom": 5.6, "centre_eV": -3.21, "lower_mark_eV": -5.5, "upper_mark_eV": -1.4}}, "shares_within_0.3_eV_of_the_valence_band_top_percent": {"O 2p": 91, "F 2p": 7, "the rest": 2}, "shares_within_0.3_eV_of_the_conduction_band_bottom_percent": {"O 2p": 1, "B 2p": 1, "the rest": 98}, "shares_of_the_highest_filled_state_percent": {"O 2p": 93, "F 2p": 6, "the rest": 1}, "shares_of_the_lowest_empty_state_percent": {"the rest": 100}}, "structure": {"cell": {"a": 4.438, "c": 24.951}, "sites": [["Be", "12c", 0, 0, 0.0629], ["B", "6a", 0, 0, 0.25], ["O", "18e", 0.3087, 0, 0.25], ["F", "6b", 0, 0, 0]], "relaxed_in": "r²SCAN", "starting_structure": "a measured one from the Crystallography Open Database"}, "ground_state": {"method": "r²SCAN", "program": "our DFT code", "energy_above_hull_meV_per_atom": 0, "magnetic_order": "none"}, "notes_on_the_results": {"notes": ["The rest of the states lies in shells that aren't named, such as most elements' outer s, or in no orbital, as between the atoms. At the conduction-band bottom it is so large that the named shells are a poor description."]}, "run_times": {"this_property": ["Our DFT code, r²SCAN single point with density of states (14 atoms, 7×7×7 k-mesh, 15×15×15 k-mesh for the density of states): 11 s on 16 vCPUs (AMD EPYC)."]}}